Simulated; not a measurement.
{"formula": "C12H12N6O8", "space_group": "P2_1/c", "property": "Bader charges", "method": {"name": "r²SCAN+rVV10, with Bader's analysis of the density", "program": "our DFT code", "known_error": "In our tests on over 100 crystals, our DFT code's and VASP's mean charges of an element differed by 0.01 e in the median, and by about 0.3 e at most, in perchlorates, where our DFT code's match a calculation with all the electrons."}, "notes": ["Sites are numbered by element in the order of the structure's list, and are given only where an element's atoms differ by 0.05 e or more.", "A Bader charge is not an oxidation state: in a salt it's usually smaller, and in an alloy it also counts how the atoms share the space.", "Our own script averages the atoms' charges, and gives any maximum of the density on a bond between two like atoms of a non-metal or metalloid to those atoms.", "The remaining notes are on the crystal's structure and ground state.", "In a crystal of molecules, the gap in r²SCAN+rVV10 was typically 35 to 45% narrower than by G₀W₀ in our tests."], "structure": {"cell": {"a": 5.175, "b": 6.324, "c": 21.667, "beta": 99.14}, "sites": [["C", "4e", 0.0546, 0.2311, 0.3337], ["C", "4e", 0.1376, 0.5769, 0.3837], ["C", "4e", 0.3149, 0.8687, 0.8376], ["C", "4e", 0.3248, 0.0065, 0.5401], ["C", "4e", 0.3675, 0.1814, 0.506], ["C", "4e", 0.3955, 0.0496, 0.8004], ["H", "4e", 0.135, 0.6438, 0.5984], ["H", "4e", 0.1896, 0.0075, 0.5735], ["H", "4e", 0.2094, 0.7452, 0.3044], ["H", "4e", 0.2717, 0.1689, 0.0109], ["H", "4e", 0.2962, 0.1528, 0.2696], ["H", "4e", 0.4879, 0.7148, 0.3607], ["O", "4e", 0.0677, 0.5655, 0.1711], ["O", "4e", 0.0933, 0.6986, 0.4244], ["O", "4e", 0.4126, 0.656, 0.5647], ["O", "4e", 0.4172, 0.5426, 0.7277], ["N", "4e", 0.0156, 0.1159, 0.8763], ["N", "4e", 0.246, 0.2275, 0.7978], ["N", "4e", 0.4564, 0.6761, 0.0341]], "relaxed_in": "r²SCAN+rVV10", "starting_structure": "a measured one from the Crystallography Open Database"}, "values": {"mean_charges_e": {"C": 1.0, "H": 0.28, "O": -1.08, "N": -1.13}, "charges_of_unlike_sites_e": {"C1": 2.01, "C2": 1.54, "C3": -0.04, "C4": 0.46, "C5": 0.48, "C6": 1.54, "H1": 0.53, "H2": 0.2, "H3": 0.14, "H4": 0.2, "H5": 0.54, "H6": 0.1, "O1": -1.23, "O2": -1.23, "O3": -0.62, "O4": -1.24, "N1": -1.35, "N2": -1.35, "N3": -0.68}, "mean_basin_volumes_Å3": {"C": 7.1, "H": 4.4, "O": 17.1, "N": 12.2}}, "ground_state": {"method": "r²SCAN+rVV10", "program": "our DFT code", "energy_above_hull_meV_per_atom": 236, "magnetic_order": "none"}, "notes_on_the_results": {"notes": ["The remaining notes are on the crystal's structure and ground state.", "Its volume ends 7% smaller than in the measured structure from which it began. The calculation leaves out thermal and zero-point expansion."]}, "run_times": {"this_property": ["Our DFT code, r²SCAN+rVV10 single point with Bader charges (76 atoms, 60 k-points): 44 s on 16 vCPUs (Intel Xeon)."]}}